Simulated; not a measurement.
{"formula": "PtAg2Au6", "space_group": "C2/m", "property": "electric field gradients and quadrupole couplings", "method": {"name": "r²SCAN", "program": "dft", "known_error": "These runs use's own PAW data, which differ from the ground state's."}, "notes": ["The gradients are for atoms at rest. Vzz is the tensor's principal value of largest size. A coupling is the size of eQVzz/h, for the isotope's tabulated quadrupole moment Q (Stone, IAEA, INDC(NDS)-0833, 2021). A site's number counts its element's sites in the structure's order.", "Spin–orbit coupling is left out, which can move the gradients at and beside Pt and Au. In our tests it moved some heavy elements' by next to nothing, and Bi's in Bi₂Se₃ by over half.", "We haven't compared a gradient at Pt with measurement, so the known error doesn't cover it."], "caution": "Some of these results are doubtful; see the notes after them.", "values": {"sites": {"Pt": {"Vzz_1e21_V_per_m2": -0.87, "asymmetry": 0.78}, "Ag": {"Vzz_1e21_V_per_m2": 1.14, "asymmetry": 0.35}, "Au1": {"Vzz_1e21_V_per_m2": -6.72, "asymmetry": 0.05, "Vzz_axis": "along its bonds to Au and Pt", "isotope": "197Au", "quadrupole_coupling_size_MHz": 88.9, "highest_NQR_line_MHz": 44.5}, "Au2": {"Vzz_1e21_V_per_m2": 4.73, "asymmetry": 0.89, "Vzz_axis": "at 72° to its shortest bond (to Au)", "isotope": "197Au", "quadrupole_coupling_size_MHz": 62.6, "highest_NQR_line_MHz": 35.2}, "Au3": {"Vzz_1e21_V_per_m2": 2.96, "asymmetry": 0.88, "Vzz_axis": "at 77° to its shortest bond (to Au)", "isotope": "197Au", "quadrupole_coupling_size_MHz": 39.2, "highest_NQR_line_MHz": 22.0}}}, "structure": {"cell": {"a": 9.062, "b": 4.109, "c": 8.691, "beta": 107.44}, "sites": [["Pt", "2a", 0, 0, 0], ["Ag", "4i", 0.3321, 0, 0.4439], ["Au", "4i", 0.0016, 0, 0.6666], ["Au", "4i", 0.3314, 0, 0.1106], ["Au", "4i", 0.3378, 0, 0.7801]], "relaxed_in": "r²SCAN", "starting_structure": "a calculated one from the Alexandria database"}, "ground_state": {"method": "r²SCAN", "program": "dft", "energy_above_hull_meV_per_atom": 22, "magnetic_order": "none"}, "notes_on_the_results": {"notes": ["By Löwdin's projections in the DFT code, Au1's d orbitals hold 9.78 electrons, and dxy + dx²−y² − (dxz + dyz)/2 − dz² is +0.01, with z along the axis of Vzz; Au2's d orbitals hold 9.75 electrons, and dxy + dx²−y² − (dxz + dyz)/2 − dz² is −0.01, with z along the axis of Vzz; Au3's d orbitals hold 9.77 electrons, and dxy + dx²−y² − (dxz + dyz)/2 − dz² is −0.01, with z along the axis of Vzz. These counts move charge from anions to cations, so they compare only between sites with like neighbours, and to about 0.03 electron. A positive imbalance makes Vzz more positive, but uneven p orbitals, which aren't counted, often outweigh it.", "The gradient at Pt is what is left of large parts that cancel.", "The gradient at Au1, Au2 and Au3 is less sure than the known error says. Those of linear gold(I) were 11 to 38% too small, and those of square-planar gold(III) up to 1.9 mm/s off, most of all where the measured one is near zero.", "At Pt and Ag, a coarser mesh of k-points may change the gradient by up to a quarter, or by 0.04 × 10²¹ V/m² where it is small.", "Where the asymmetry is near 1, Vzz's sign and axis say little."]}, "run_times": {"this_property": ["r²SCAN single point with electric field gradients (9 atoms, 2,560 k-points): 54 s on 16 vCPUs (Intel Xeon).", "r²SCAN single point with electric field gradients on a coarser k-mesh as a check (9 atoms, 1,296 k-points): 35 s on 16 vCPUs (Intel Xeon).", "r²SCAN single point (9 atoms, 576 k-points): 17 s on 16 vCPUs (AMD EPYC).", "Together these used 28 vCPU-minutes."]}}